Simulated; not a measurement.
{"step": "Ge• + H₂ → Ge–H + H", "site": "a dangling bond on Ge, backed by three O", "place": "3.7 Å into the amorphous GeO₂ from interface 2, Ge(001) under GeO₂", "stack": "GeO₂ on Ge(001)", "series": ["a molecule that passivates one dangling bond and frees an H atom (at H104, a dangling bond on Ge, backed by three O) in a stack of GeO₂ on Ge(001), by the molecule", "the step X• + H₂ → X–H + H (X is the site's own atom), at the dangling bonds in a stack of GeO₂ on Ge(001)"], "model": "The clean cell has 193 atoms and is 11.4 × 11.4 Å in the plane. It repeats 18 Å of Ge and 11 Å of amorphous GeO₂, with no vacuum. In the plane the Ge has r²SCAN's lattice constant (a = 5.677 Å). The film is one small, fully bonded network of about 3.6 g/cm³, which stands in for the glass. The channel's atoms with one, two and three bonds to O number 4, 4 and 0 at interface 1, and 1, 4 and 3 at interface 2. The cell is one of 48 networks that were annealed by switching bonds under a model of springs, with six H atoms on chosen sorts of site. The learned potential PET-MAD relaxed the lowest, and r²SCAN chose among eight for a low energy, a clean gap, a small field in the channel and a usual density. The cell was aged until 47 anneals and pushes with PET-MAD proposed nothing that r²SCAN put 0.01 eV lower. r²SCAN then relaxed its atoms and its period. A real interface has many local structures, and this is only one.", "method": "Plane-wave PAW DFT in our DFT code, with waves that fade out about a cutoff of 510 eV and end at 561, the one k-point (¼, ¼, ¼) and 0.01 eV of Gaussian smearing. A model of springs sketched routes for this step, with its possible partners and the sides from which they meet. A learned potential followed those, and proposed 4 routes. The meta-GGA r²SCAN took a single point at each one's top, and relaxed the ends of each, with all atoms free in a fixed lattice. It ran a climbing-image nudged elastic band of five inner images on 2 of them, and the one with about the lowest top is given, with a preference for the named bonds and for low ends. The screened hybrid HSE06 then relaxed that route's ends and band again. The values in the double range-separated hybrid HISS and the long-range corrected hybrid LC-ωPBE are single points on HSE06's structures. The values in r²SCAN+rVV10 and the GGA RPBE are single points on r²SCAN's structures. The periodic images of each stage's fitted dipole are removed by this study's own model of layered dielectrics. Every functional's start, top and end were solved with a search for lower electronic states. This is one step at one site of one model, and another mechanism can be lower. The energies have no vibrations, tunnelling or temperature.", "known_errors": "Against 10 measured activation energies of H₂'s reaction with dangling bonds and of the H's loss, with zero-point terms, HSE06 was 0.35 eV off on average (16% of their size). That missed our marks, but beat predicting no change between like cases. The others' mean misses were: HISS 0.36 eV (17%), r²SCAN 0.39 eV (18%). At the Si and Ge of a channel, its barriers counted from H₂ in the gas were on average 0.33 eV too low (21%), and its energies to free an H atom 0.48 eV too high (18%). Some of the measured barriers count from H₂ dissolved in the oxide, which could move that first error by 0.1 eV (6%) either way. Those are all in Si, SiGe, SiC or SiO₂, and no other material's, passivant's or step's energy was checked. In 162 cases drawn at random, a wider search from another seed found a top over 0.1 eV lower in r²SCAN for 11, by up to 1.05 eV (65% of its barrier). In 124 cases, VASP's r²SCAN barrier on the same structures differed by 0.01 eV on average (0.9%). A site alone was relaxed once from the clean stack's structure, with no search for lower forms. ", "conventions": "The reaction energy is the end's less the start's. Each is this route's own local minimum, with the reactants or the products side by side, and their lowest form can lie well under it. Atoms keep their numbers in the clean stack, but for added ones and the site's own H, which follow those, and z runs across the layers. Each near atom is given in one periodic image, so a bond may cross the cell's edge. An IAO charge is an atom's charge in our DFT code's intrinsic atomic orbitals.", "bonds_in_HSE06": {"broken": ["H194–H195"], "formed": ["Ge103–H194"]}, "barrier_eV": {"HSE06": 1.21, "HISS": 1.11, "LC-ωPBE": 1.12, "r²SCAN": 1.21, "r²SCAN+rVV10": 1.19, "RPBE": 1.56}, "reverse_barrier_eV": {"HSE06": 0.21, "HISS": 0.25, "LC-ωPBE": 0.26, "r²SCAN": 0.12, "r²SCAN+rVV10": 0.12, "RPBE": 0.18}, "reaction_energy_eV": {"HSE06": 1.0, "HISS": 0.86, "LC-ωPBE": 0.86, "r²SCAN": 1.09, "r²SCAN+rVV10": 1.07, "RPBE": 1.37}, "eV over the neutral dangling bond alone and H₂ in the gas": {"start": {"HSE06": -0.01, "HISS": -0.02, "LC-ωPBE": 0.0, "r²SCAN": -0.05, "r²SCAN+rVV10": -0.14, "RPBE": 0.08}, "top": {"HSE06": 1.2, "HISS": 1.08, "LC-ωPBE": 1.12, "r²SCAN": 1.16, "r²SCAN+rVV10": 1.06, "RPBE": 1.64}, "end": {"HSE06": 0.99, "HISS": 0.83, "LC-ωPBE": 0.86, "r²SCAN": 1.04, "r²SCAN+rVV10": 0.94, "RPBE": 1.46}}, "eV over the neutral passivated site alone and a free H atom": {"start": {"HSE06": -0.99, "HISS": -0.86, "LC-ωPBE": -0.84, "r²SCAN": -1.19, "r²SCAN+rVV10": -1.24, "RPBE": -1.27}, "top": {"HSE06": 0.21, "HISS": 0.25, "LC-ωPBE": 0.27, "r²SCAN": 0.02, "r²SCAN+rVV10": -0.05, "RPBE": 0.28}, "end": {"HSE06": 0.01, "HISS": 0.0, "LC-ωPBE": 0.01, "r²SCAN": -0.1, "r²SCAN+rVV10": -0.17, "RPBE": 0.1}}, "reaction_energy_between_the_separated_parts_eV": {"HSE06": 0.98, "HISS": 0.83, "LC-ωPBE": 0.84, "r²SCAN": 1.14, "r²SCAN+rVV10": 1.11, "RPBE": 1.36}, "agreement_of_the_functionals": {"spread_of_the_barrier": "0.45 eV, or 37% of HSE06's barrier", "all_give_the_reaction_energy_one_sign": true}, "paths": {"HSE06": {"distance_along_it_angstrom": [0.0, 1.24, 3.28, 5.78, 7.71, 9.71, 11.64], "uncorrected_energy_eV": [0.0, 0.01, 0.09, 0.21, 1.21, 1.04, 1.0], "lengths_angstrom": {"Ge103–H194": [5.54, 5.83, 4.83, 3.15, 1.56, 1.51, 1.51], "H194–H195": [0.75, 0.75, 0.74, 0.74, 1.42, 3.63, 4.8]}}, "r²SCAN": {"distance_along_it_angstrom": [0.0, 1.19, 3.71, 6.18, 7.86, 10.52, 12.87], "uncorrected_energy_eV": [0.0, 0.01, 0.1, 0.22, 1.21, 1.11, 1.09], "lengths_angstrom": {"Ge103–H194": [5.51, 5.88, 4.59, 2.92, 1.55, 1.51, 1.51], "H194–H195": [0.74, 0.74, 0.74, 0.74, 1.55, 4.34, 6.24]}}}, "hydrogen's_vibrations_in_r²SCAN": {"moving_atoms_with_all_others_held": ["H194", "H195"], "harmonic_modes_per_cm": {"start": [99, 153, 182, 226, 418, 4380], "top": ["501i", 173, 489, 641, 759, 1869], "end": [97, 182, 260, 679, 706, 2192], "H₂ in the gas": [4437]}, "zero_point_energy_to_add_eV": {"barrier": {"H": -0.095, "D": -0.067}, "top_over_H₂_in_the_gas": {"H": -0.03, "D": -0.02}, "reverse_barrier": {"H": -0.011, "D": -0.008}, "reaction_energy": {"H": -0.083, "D": -0.059}}}, "rates": {"about": "Estimates as (kT/h) exp(−barrier/kT), with any zero-point term above, and with no entropy or tunnelling. They are for atoms that already lie as at that end, so the supply of a reactant isn't in them. A barrier under 0.15 eV has none, nor has a path with no top between its ends, or an end that is held or that lies over a dip. The isotope ratio is from the harmonic partition functions of the modes above. An error of 0.1 eV is a factor of 18 at 125 °C, and of 6 at 400 °C.", "forward at 125 °C": {"log10_per_second": {"HSE06": -1.2, "HISS": 0.1, "LC-ωPBE": -0.1, "r²SCAN": -1.2, "r²SCAN+rVV10": -0.9, "RPBE": -5.6}, "spread_in_decades": 5.7, "rate_over_that_with_D_for_every_moving_H": 4.2}, "forward at 400 °C": {"log10_per_second": {"HSE06": 4.8, "HISS": 5.5, "LC-ωPBE": 5.5, "r²SCAN": 4.8, "r²SCAN+rVV10": 4.9, "RPBE": 2.2}, "spread_in_decades": 3.3, "rate_over_that_with_D_for_every_moving_H": 2.7}, "reverse at 125 °C": {"log10_per_second": {"HSE06": 10.4, "HISS": 9.9, "LC-ωPBE": 9.8, "RPBE": 10.8}, "spread_in_decades": 1.0, "rate_over_that_with_D_for_every_moving_H": 1.6}, "reverse at 400 °C": {"log10_per_second": {"HSE06": 11.7, "HISS": 11.4, "LC-ωPBE": 11.3, "RPBE": 11.9}, "spread_in_decades": 0.6, "rate_over_that_with_D_for_every_moving_H": 1.5}}, "electrons_in_HSE06": {"gap of Ge, eV": 0.67, "start": {"iao_charges": {"H194": 0.01, "H195": -0.01, "Ge103": 1.24}, "hirshfeld_spins": {"Ge103": 0.56, "O177": 0.12, "O152": 0.12, "O142": 0.12}, "localised orbitals over the valence edge of Ge": [{"eV": -1.38, "spin": "up", "filling": 1.0, "largest_shares": {"Ge103": 0.41, "O177": 0.11, "O152": 0.11, "O142": 0.1}}, {"eV": 1.15, "spin": "down", "filling": 0.0, "largest_shares": {"Ge103": 0.37, "O177": 0.09, "O152": 0.08, "O142": 0.08}}]}, "top": {"iao_charges": {"H194": -0.09, "H195": 0.02, "Ge103": 1.38}, "hirshfeld_spins": {"H195": 0.64, "Ge103": 0.11}, "localised orbitals over the valence edge of Ge": [{"eV": -1.37, "spin": "up", "filling": 1.0, "largest_shares": {"H195": 0.23, "H194": 0.06, "Ge103": 0.04}}]}, "end": {"iao_charges": {"H194": -0.09, "H195": 0.01, "Ge103": 1.39}, "hirshfeld_spins": {"H195": 0.87}, "localised orbitals over the valence edge of Ge": [{"eV": -2.88, "spin": "up", "filling": 1.0, "largest_shares": {"H195": 0.39}}]}}, "ends_in_HSE06": {"start": [{"atom": "H194", "bonds_angstrom": {"H195": 0.746}}, {"atom": "H195", "bonds_angstrom": {"H194": 0.746}}, {"atom": "Ge103", "bonds_angstrom": {"O177": 1.748, "O152": 1.766, "O142": 1.788}, "bond_angles_degrees": [100.1, 104.3, 108.5]}], "end": [{"atom": "H194", "bonds_angstrom": {"Ge103": 1.515}}, {"atom": "H195", "bonds_angstrom": {}}, {"atom": "Ge103", "bonds_angstrom": {"H194": 1.515, "O177": 1.734, "O152": 1.75, "O142": 1.769}, "bond_angles_degrees": [101.4, 104.7, 108.5, 113.5, 113.8, 114.0]}]}, "near_atoms_in_HSE06_angstrom": {"start": {"H195": [-3.18, 1.77, 0.1], "H194": [-3.06, 1.06, 0.28], "O149": [1.83, 0.64, 1.28], "O157": [-1.57, -0.82, -1.76], "O159": [-2.13, -1.68, 0.79], "Ge103": [1.0, -2.61, -0.58], "O176": [-0.43, 1.96, 2.18], "Ge100": [0.82, 0.84, 2.71], "O160": [0.08, -0.72, 3.04], "Ge108": [-1.97, -2.24, -0.85], "O142": [-0.61, -3.33, -0.87], "O152": [1.53, -2.35, -2.25], "Ge114": [2.72, -1.27, -2.86], "O177": [1.94, -3.92, 0.1], "O155": [-2.66, 1.17, -3.34], "Ge111": [-1.58, 3.05, 2.94], "O184": [-3.05, 2.12, 3.22], "H106": [-4.51, 1.05, -1.4], "O173": [-2.11, 4.24, 1.78], "Ge130": [3.01, -4.26, 1.42], "O105": [-5.14, 0.5, -1.88], "O136": [-3.85, 3.8, -1.54], "O180": [5.62, -0.85, 0.52], "O163": [-5.47, 4.33, 0.76]}, "top, those over 0.1 Å from the start": {"H195": [0.0, 0.0, 0.0], "H194": [0.74, -1.21, 0.01], "O149": [1.89, 0.68, 1.36], "O142": [-0.64, -3.34, -0.98], "O152": [1.64, -2.47, -2.25], "O177": [1.8, -3.85, 0.22], "H106": [-4.61, 1.26, -1.47]}, "end, those over 0.1 Å from the start": {"H195": [-2.95, 1.35, 0.21], "H194": [1.0, -1.37, 0.21], "H106": [-4.57, 1.16, -1.45]}}, "other_routes_in_r²SCAN": ["Its top lies 0.03 eV over the given one's.", "Its end relaxed to quite another structure.", "Its end relaxed to quite another structure."], "run_times": ["r²SCAN relaxation in our DFT code (193 atoms): 119 s on 16 vCPUs (AMD EPYC).", "r²SCAN single point with a search for lower states in our DFT code, 5 runs (192 to 194 atoms): 159 to 732 s each on 16 vCPUs (AMD EPYC).", "sketches of the reaction's routes from a model of springs: 5 s on 2 vCPUs (AMD EPYC).", "searches for saddles and their ends with a learned potential, and not DFT (194 atoms): 78 s on one shared H100.", "r²SCAN single point in our DFT code, 4 runs (194 atoms): 105 to 185 s each on 16 vCPUs (AMD EPYC, Intel Xeon).", "r²SCAN relaxation of a reaction's end in our DFT code, 9 runs (192 to 194 atoms): 168 to 989 s each on 16 vCPUs (AMD EPYC, Intel Xeon).", "r²SCAN elastic band in our DFT code, 2 runs (194 atoms): 1,912 to 4,055 s each on 32 vCPUs (AMD EPYC, Intel Xeon).", "HSE06 relaxation in our DFT code (193 atoms): 317 s on 32 vCPUs (AMD EPYC).", "HSE06 single point with a search for lower states in our DFT code, 5 runs (192 to 194 atoms): 43 to 87 s each on one H200.", "HSE06 relaxation of a reaction's end in our DFT code, 3 runs (192 to 194 atoms): 23 to 39 s each on one H200.", "HSE06 elastic band in our DFT code (194 atoms): 266 s on one H200.", "HISS single point with a search for lower states in our DFT code, 5 runs (192 to 194 atoms): 55 to 116 s each on one H200.", "RPBE single point with a search for lower states in our DFT code, 5 runs (192 to 194 atoms): 150 to 789 s each on 16 vCPUs (AMD EPYC, Intel Xeon).", "r²SCAN+rVV10 single point with a search for lower states in our DFT code, 5 runs (192 to 194 atoms): 270 to 734 s each on 16 vCPUs (AMD EPYC).", "LC-ωPBE single point with a search for lower states in our DFT code, 5 runs (192 to 194 atoms): 77 to 179 s each on one H200.", "r²SCAN displacements of hydrogen in our DFT code, 3 runs (194 atoms): 633 to 1,600 s each on 16 vCPUs (AMD EPYC, Intel Xeon)."]}